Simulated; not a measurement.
{"material": "amorphous Ti₀.₉Sm₀.₁O₁.₉₅ on Si", "family": "amorphous insulators on silicon, germanium and other cubic channels", "design": {"channel": "Si", "host": "Ti", "guest": "Sm", "share": 0.1, "nitrogen": 0}, "what": "one cell of amorphous Ti₀.₉Sm₀.₁O₁.₉₅", "formula": "Sm4Ti31O68", "method": "Quenched from the melt with the learned potential PET-MAD, which also gave the vibrations, and relaxed with its cell in r²SCAN (our DFT code). The gap with vibrations is from one snapshot, so its difference from the gap at rest is noisy. A gap is at Γ. It passes over one filled level for every 20 anions, and up to as many empty ones that are spread over fewer than ten atoms. The number of empty levels that are passed over is 0 in r²SCAN, 0 in HSE06, and in dielectric-dependent PBE0 0 at rest and 2 in the snapshot. So those four gaps may not all end on the same level. With no empty level passed over in each, and the same filled ones, the gaps would be 3.52, 4.71, 5.30 and 4.96 eV. Our DFT code is version 0.2.0, and VASP is version 6.6.1, in our patched build r10. PET-MAD gives forces in two ways, as the gradient of its energy and by a quicker direct prediction, which needn't agree with it. This cell was quenched with the gradient, and the glasses in the method's own check against measurements with the direct forces. The optical permittivity is from r²SCAN in VASP.", "check_against_measurements": {"summary": "This method failed its check, against internal photoemission from one group on 12 channels and photoemission from seven groups on silicon. Between channels, a change in the insulator's conduction edge over the channel's valence edge was 0.68 eV off (root mean square), where 0.5 was allowed and predicting no change gives 0.70. A change of insulator was 0.69 eV off for electrons, against 0.64, and 0.87 for holes, against 0.92. Without silica, both were about twice as far off as predicting no change. Against internal photoemission, the conduction edges of insulators other than silica lay 0.5 eV too low on silicon, on average, and 0.5 eV too high on germanium. Barriers for holes were 0.7 eV too high on average, and Al₂O₃'s and HfO₂'s on silicon 0.9 to 2.3 eV too high. Nine of the alloy channels weren't compared, SiGe among them. The channel's gap, which the barrier for electrons subtracts, is unchecked, as are the density, the permittivity and the bonds.", "properties": {}}, "known_limit": "Where our DFT code holds a lanthanide's 4f shell in the core, it uses pslibrary's PAW files with an added f projector. That projector was set by agreement with VASP, so a repeat in VASP isn't wholly independent.", "caveats": ["The learned potential treated Sm as Y. DFT has Sm with its 4f shell in the core, so the edges leave out any 4f levels.", "By our own rule, a cell is partly crystallised if its cations' strongest Bragg peak is over half a perfect crystal's. Glassy ones have 0.15 to 0.4 of it, and some lie between.", "The hybrid's gaps of these glasses can miss those of real films by about 2 eV either way. Silica's is 9.9 eV against a measured 8.9 (Afanas'ev and Stesmans, 2000)."], "quench_ps": 13.8, "partly_crystallised": false, "density_g_cm3": 3.612, "optical_permittivity_zz": 4.308, "gap_ev": {"r2scan": 3.516, "hse06": 4.709, "dielectric_dependent_pbe0": 5.3, "dielectric_dependent_pbe0_with_vibrations": 5.09}, "cations": {"Sm": {"anions_around": 7.0, "median_bond_angstrom": 2.392}, "Ti": {"anions_around": 5.161, "median_bond_angstrom": 1.892}}, "largest_force_left_ev_angstrom": 0.016, "structure_from_learned_potential": {"lattice_angstrom": [[11.302, 0.0, 0.0], [0.0, 11.302, 0.0], [0.0, 0.0, 11.302]], "sites_fractional": [["Sm", 0.3499, 0.7638, 0.1214], ["Ti", 0.1743, 0.3055, 0.6353], ["O", 0.5319, 0.7842, 0.1639], ["O", 0.0128, 0.0029, 0.1425], ["O", 0.5624, 0.2009, 0.722], ["O", 0.0704, 0.0113, 0.3728], ["O", 0.6484, 0.2822, 0.9597], ["Ti", 0.7932, 0.5438, 0.7373], ["O", 0.9079, 0.4231, 0.7979], ["O", 0.8046, 0.2074, 0.7647], ["Sm", 0.6015, 0.9541, 0.1264], ["O", 0.7798, 0.4179, 0.6207], ["Ti", 0.0663, 0.5867, 0.5351], ["O", 0.7005, 0.1295, 0.4913], ["Ti", 0.2738, 0.4896, 0.9264], ["Ti", 0.1757, 0.024, 0.2244], ["Ti", 0.5797, 0.6612, 0.5489], ["O", 0.333, 0.8687, 0.4675], ["O", 0.2996, 0.0641, 0.3197], ["O", 0.6602, 0.5538, 0.8139], ["Ti", 0.2867, 0.2514, 0.0647], ["O", 0.9763, 0.7532, 0.521], ["Ti", 0.1169, 0.875, 0.7822], ["O", 0.9437, 0.8807, 0.7385], ["O", 0.9867, 0.2269, 0.9797], ["Ti", 0.8633, 0.7788, 0.6293], ["O", 0.7039, 0.6133, 0.0737], ["O", 0.5141, 0.9929, 0.5746], ["O", 0.0977, 0.6331, 0.3769], ["O", 0.7594, 0.7608, 0.7762], ["O", 0.3926, 0.6003, 0.2371], ["Sm", 0.5929, 0.6349, 0.2595], ["O", 0.7069, 0.0075, 0.7571], ["Ti", 0.7599, 0.4932, 0.4628], ["O", 0.5524, 0.4289, 0.1924], ["Ti", 0.7425, 0.1985, 0.353], ["Ti", 0.6638, 0.172, 0.8415], ["O", 0.8898, 0.0119, 0.9375], ["O", 0.6636, 0.1923, 0.2072], ["O", 0.7541, 0.3531, 0.3791], ["O", 0.747, 0.6391, 0.5905], ["Ti", 0.4239, 0.1527, 0.6553], ["Ti", 0.8596, 0.5359, 0.0663], ["O", 0.5287, 0.9928, 0.3093], ["O", 0.4509, 0.7021, 0.6579], ["O", 0.1932, 0.1154, 0.0837], ["Ti", 0.6588, 0.3257, 0.1151], ["O", 0.7699, 0.9499, 0.2167], ["O", 0.7716, 0.6124, 0.3414], ["O", 0.5848, 0.0552, 0.9419], ["O", 0.522, 0.7261, 0.912], ["O", 0.3221, 0.2745, 0.6877], ["Ti", 0.6839, 0.6892, 0.9285], ["O", 0.21, 0.8689, 0.2241], ["Ti", 0.4009, 0.6762, 0.8269], ["Ti", 0.4236, 0.0451, 0.9215], ["O", 0.7644, 0.8862, 0.5521], ["O", 0.1306, 0.2302, 0.2978], ["O", 0.9543, 0.8147, 0.3072], ["Ti", 0.0402, 0.3514, 0.898], ["O", 0.7225, 0.8452, 0.9776], ["O", 0.3969, 0.9396, 0.0342], ["Ti", 0.0378, 0.1723, 0.4132], ["O", 0.4064, 0.1655, 0.4835], ["O", 0.8011, 0.3944, 0.1183], ["O", 0.5651, 0.7481, 0.429], ["O", 0.3896, 0.5112, 0.8232], ["O", 0.9286, 0.5265, 0.463], ["Ti", 0.9114, 0.9668, 0.2648], ["Ti", 0.3904, 0.4401, 0.2299], ["Ti", 0.3068, 0.7954, 0.616], ["O", 0.9436, 0.607, 0.1787], ["O", 0.166, 0.8994, 0.6293], ["O", 0.9572, 0.6243, 0.6972], ["O", 0.8891, 0.1332, 0.3267], ["O", 0.1985, 0.3244, 0.9373], ["O", 0.3771, 0.0426, 0.7641], ["O", 0.0068, 0.4842, 0.9935], ["O", 0.1372, 0.4485, 0.5759], ["O", 0.0555, 0.2705, 0.7409], ["O", 0.0754, 0.7458, 0.8818], ["Ti", 0.2932, 0.2381, 0.3699], ["Ti", 0.4278, 0.002, 0.4201], ["Sm", 0.1355, 0.8269, 0.4203], ["Ti", 0.016, 0.605, 0.8537], ["O", 0.2973, 0.6463, 0.971], ["O", 0.3124, 0.428, 0.0841], ["O", 0.2864, 0.7955, 0.7857], ["O", 0.1441, 0.506, 0.8224], ["O", 0.1239, 0.0033, 0.8747], ["O", 0.5926, 0.5228, 0.4651], ["Ti", 0.8021, 0.9083, 0.8474], ["Ti", 0.9343, 0.6529, 0.3298], ["O", 0.3993, 0.1965, 0.973], ["O", 0.3293, 0.3928, 0.3784], ["Ti", 0.6721, 0.0091, 0.5934], ["O", 0.9478, 0.2439, 0.5325], ["Ti", 0.0277, 0.0714, 0.9893], ["Ti", 0.8908, 0.302, 0.6761], ["O", 0.3613, 0.2562, 0.2129], ["O", 0.8539, 0.6162, 0.9129], ["O", 0.1782, 0.203, 0.5096], ["O", 0.2085, 0.6843, 0.5667]]}, "structure_after_r2scan": {"lattice_angstrom": [[11.399, 0.142, 0.179], [0.142, 11.476, 0.055], [0.179, 0.055, 11.157]], "sites_fractional": [["Sm", 0.352, 0.7647, 0.1113], ["Ti", 0.1721, 0.3039, 0.6311], ["O", 0.5284, 0.7889, 0.1743], ["O", 0.0174, 0.0041, 0.1422], ["O", 0.5581, 0.2085, 0.7242], ["O", 0.0711, 0.0142, 0.3734], ["O", 0.6504, 0.2858, 0.9591], ["Ti", 0.7973, 0.5414, 0.7385], ["O", 0.9053, 0.4201, 0.8021], ["O", 0.8057, 0.2068, 0.7637], ["Sm", 0.6038, 0.9577, 0.129], ["O", 0.785, 0.4198, 0.6224], ["Ti", 0.0697, 0.5859, 0.529], ["O", 0.7033, 0.1336, 0.4922], ["Ti", 0.2691, 0.4838, 0.9237], ["Ti", 0.1805, 0.0295, 0.2227], ["Ti", 0.5863, 0.6571, 0.5609], ["O", 0.3403, 0.8657, 0.4753], ["O", 0.3028, 0.0594, 0.3218], ["O", 0.6584, 0.5642, 0.8099], ["Ti", 0.286, 0.2501, 0.0647], ["O", 0.9793, 0.747, 0.5226], ["Ti", 0.1105, 0.8659, 0.7848], ["O", 0.9387, 0.8756, 0.741], ["O", 0.9826, 0.223, 0.9815], ["Ti", 0.8603, 0.7776, 0.6279], ["O", 0.6989, 0.6174, 0.0751], ["O", 0.5168, 0.9996, 0.5788], ["O", 0.1002, 0.6331, 0.3689], ["O", 0.7513, 0.7681, 0.7737], ["O", 0.3884, 0.5956, 0.2346], ["Sm", 0.5891, 0.6316, 0.267], ["O", 0.7082, 0.0125, 0.7496], ["Ti", 0.7696, 0.4952, 0.4615], ["O", 0.5488, 0.4263, 0.1924], ["Ti", 0.7493, 0.2055, 0.3533], ["Ti", 0.6625, 0.1778, 0.839], ["O", 0.8794, 0.0121, 0.9396], ["O", 0.6702, 0.1984, 0.2103], ["O", 0.7621, 0.3574, 0.3787], ["O", 0.7543, 0.6399, 0.5906], ["Ti", 0.4251, 0.1578, 0.656], ["Ti", 0.8544, 0.5419, 0.0692], ["O", 0.538, 0.9948, 0.322], ["O", 0.4486, 0.6955, 0.6624], ["O", 0.2003, 0.1143, 0.0801], ["Ti", 0.6603, 0.3289, 0.1152], ["O", 0.7766, 0.9597, 0.2186], ["O", 0.7772, 0.6131, 0.3397], ["O", 0.5892, 0.0615, 0.9393], ["O", 0.5109, 0.7189, 0.9241], ["O", 0.3178, 0.2769, 0.6842], ["Ti", 0.6786, 0.6919, 0.9273], ["O", 0.2134, 0.8752, 0.2198], ["Ti", 0.3983, 0.6674, 0.8304], ["Ti", 0.4296, 0.0525, 0.9187], ["O", 0.7716, 0.8868, 0.544], ["O", 0.1359, 0.2246, 0.2912], ["O", 0.9554, 0.8183, 0.3088], ["Ti", 0.0367, 0.3481, 0.9021], ["O", 0.7152, 0.8446, 0.9765], ["O", 0.4023, 0.9473, 0.0312], ["Ti", 0.0405, 0.1729, 0.4111], ["O", 0.4053, 0.1648, 0.4824], ["O", 0.7973, 0.4018, 0.1204], ["O", 0.5714, 0.7479, 0.4429], ["O", 0.389, 0.5057, 0.8208], ["O", 0.934, 0.5282, 0.4584], ["Ti", 0.9146, 0.9708, 0.2685], ["Ti", 0.3863, 0.4388, 0.2272], ["Ti", 0.3046, 0.785, 0.618], ["O", 0.9436, 0.6196, 0.1705], ["O", 0.1623, 0.8883, 0.63], ["O", 0.9541, 0.6199, 0.6984], ["O", 0.8944, 0.1375, 0.3256], ["O", 0.1923, 0.3245, 0.9422], ["O", 0.3745, 0.0498, 0.7643], ["O", 0.9997, 0.4816, 0.9946], ["O", 0.1337, 0.4452, 0.5714], ["O", 0.0555, 0.2706, 0.7428], ["O", 0.0693, 0.7378, 0.8828], ["Ti", 0.2962, 0.2332, 0.367], ["Ti", 0.4284, 0.0012, 0.4273], ["Sm", 0.1407, 0.827, 0.4179], ["Ti", 0.0132, 0.5996, 0.8537], ["O", 0.288, 0.637, 0.967], ["O", 0.3082, 0.4247, 0.0835], ["O", 0.2826, 0.7889, 0.7887], ["O", 0.1415, 0.5019, 0.8199], ["O", 0.1155, 0.9935, 0.8761], ["O", 0.6013, 0.5241, 0.473], ["Ti", 0.7967, 0.9111, 0.8447], ["Ti", 0.9374, 0.6575, 0.3258], ["O", 0.4006, 0.2028, 0.9666], ["O", 0.3238, 0.3876, 0.3759], ["Ti", 0.6746, 0.0079, 0.5863], ["O", 0.9507, 0.2476, 0.5318], ["Ti", 0.0161, 0.0665, 0.9868], ["Ti", 0.8933, 0.3026, 0.6782], ["O", 0.3657, 0.2514, 0.2096], ["O", 0.8478, 0.6153, 0.9113], ["O", 0.1776, 0.1999, 0.5066], ["O", 0.2104, 0.6764, 0.5641]]}, "run_times": ["r²SCAN and HSE06 on the channel's crystal in our DFT code (8 atoms): 26 s on 16 vCPUs (Intel Xeon).", "melt and quench of the insulator on the channel with PET-MAD, 10 runs (219 atoms): 432 to 1,311 s each on 16 vCPUs (AMD EPYC, Intel Xeon).", "r²SCAN relaxation of the stack in our DFT code, 10 runs (219 atoms): 181 to 573 s each on 16 vCPUs (Intel Xeon).", "melt, quench and vibrations of the glass with PET-MAD, on its energy's gradient, 6 runs (103 atoms): 3,541 to 3,720 s each on 4 vCPUs (AMD EPYC).", "r²SCAN relaxation of the glass in our DFT code, 6 runs (103 atoms): 161 to 478 s each on 16 vCPUs (AMD EPYC).", "levels of the glass in our DFT code, once with HSE06 and twice with dielectric-dependent PBE0, 6 runs (103 atoms): 294 to 560 s each on 16 vCPUs (AMD EPYC, Intel Xeon)."]}